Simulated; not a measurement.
{"formula": "BaBi2O6", "space_group": "P-31m", "property": "large polarons", "method": {"name": "r²SCAN, by Fröhlich's model and Feynman's solution of it, from the band masses, the Born charges and the vibrations at Γ", "program": "dft", "known_error": "In our tests on six simple semiconductors and halides, the electrons' coupling lay within 20% of the value that follows from measurements in five (listed by Devreese, arXiv:cond-mat/0004497) and was half of it in CuCl (whose measured phonon we took from memory), and holes, edges of d or f bands and compounds of Pb, Bi or Po weren't tested."}, "notes": ["Spin–orbit coupling is left out. Where an edge is made of the levels of Bi, other than s levels, it can change that carrier's mass severalfold, and the other values change with the mass.", "Masses are in electron masses, at the polar phonons' energy from each band edge, and α is the Fröhlich coupling. The model leaves out short-range forces, which can trap a carrier whatever its α.", "Here k is in the reciprocal vectors of the cell that is given.", "The remaining notes are on the crystal's structure and ground state.", "The gap in r²SCAN is typically 20 to 30% too narrow, by our tests."], "caution": "The crystal's structure or ground state is in some doubt; see the notes after the results.", "structure": {"cell": {"a": 5.606, "c": 5.781}, "sites": [["Ba", "1a", 0, 0, 0], ["Bi", "2d", "1/3", "2/3", 0.5], ["O", "6k", 0.3804, 0, 0.295]], "relaxed_in": "r²SCAN", "starting_structure": "a calculated one, made by putting other elements into a structure from the Materials Project or the Crystallography Open Database and relaxing it with the learned potential PET-OMat"}, "values": {"electron_frohlich_coupling": 2.11, "electron_polaron_binding_meV": 96, "electron_polaron_mass_m_e": 0.73, "hole_frohlich_coupling": null, "hole_polaron_binding_meV": null, "hole_polaron_mass_m_e": null, "mean_longitudinal_polar_phonon_meV": 45}, "ground_state": {"method": "r²SCAN", "program": "dft", "energy_above_hull_meV_per_atom": 0, "magnetic_order": "none"}, "notes_on_the_results": {"notes": ["ε∞ is 3.97 and ε₀ is 11.4, and 1/ε∞ − 1/ε₀, as a mean over directions, is 0.165. The longitudinal polar modes that screen most lie between 14 and 71 meV. One mean stands for them only roughly.", "Electrons, at Γ: the conductivity mass is 0.49, and α uses ⟨√m⟩² = 0.48. Summed over the polar modes, α is 2.11, and with a mean phonon of 44 meV the length √(ħ/2mω) is 13.4 Å. The polaron is bound by 96.1 meV, and its mass is 0.73.", "Holes, at a point near k = (0.15, 0.15, 0.14): the conductivity mass is 3.9, and α uses ⟨√m⟩² = 4.1. Summed over the polar modes, α is 6.11, and with a mean phonon of 45 meV the length √(ħ/2mω) is 4.5 Å. The polaron is bound by 308 meV, and its mass is 61. With the band's anisotropy, the coupling adds to the polaron's mass, to first order, as α = 9.02 would in a round band. By direction and band, the masses run from about 1.1 to 16 or more, so one mass stands for them only roughly. The polaron's binding and mass are unsure, since so strongly coupled a carrier may well trap itself and hop, which a large polaron's model doesn't describe. Many carriers would lie further from the edge than the band was followed, so the conductivity mass and the polaron's mass are rough. None of these numbers for the holes counts as a value, since in r²SCAN another valley at a point near k = (0.33, 0.33, 0.25), or a flat stretch of the band, lies within 0.05 eV of their edge, and the model leaves that out.", "Each band within 0.12 eV of an edge is calculated out to 0.4 Å⁻¹ from it, and interpolated smoothly between the calculated directions. The conductivity mass is from the carriers' mean squared speed in those bands, by Boltzmann's weights. Their kT is set to two fifths of the phonons' energy, so that a parabolic band's current would be carried at that energy.", "For the coupling and the range of masses, a band is taken as a parabola in each direction, which understates α and the polaron's mass where it flattens further out. Where it doesn't reach the phonons' energy, the parabola is fitted where it comes nearest to that, and is rough. In the coupling, a split-off band counts by its Boltzmann factor at 300 K, or is left out if it's over 0.04 eV away and flat in some direction. A polaron's mass is the conductivity mass times the factor that Feynman's whole solution gives for the ellipsoid that best fits its band.", "The remaining notes are on the crystal's structure and ground state.", "Learned potentials relaxed some other structures of this formula and put them higher, and DFT didn't calculate them, so one may still be lower."]}, "run_times": {"this_property": ["r²SCAN DFPT Γ-point phonons, permittivity and Born charges with their ground state (9 atoms, 5×5×5 k-mesh, 6×6×6 k-mesh for the field's response in a reduced basis): 3.2 min on 16 vCPUs (Intel Xeon).", "r²SCAN single point with band energies, 3 runs (9 atoms, 4×4×4 k-mesh): from 4 s (bands at 1 k-point) to 12 s (bands at 56 k-points) on 4 vCPUs (AMD EPYC), summing to 22 s.", "r²SCAN single point with band energies (9 atoms, 4×4×4 k-mesh, bands at 197 k-points): 3 s on 16 vCPUs (AMD EPYC).", "Together these used 53 vCPU-minutes."]}}